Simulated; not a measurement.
{"formula": "Sr2Zn3Ga4Sn", "space_group": "P-4m2", "property": "plasma frequency and Fermi velocity", "method": {"name": "r²SCAN", "program": "The DFT code and BoltzTraP2 26.3.1", "known_error": "In our tests on 28 metals, its plasma frequencies missed the measured ones by 13% in the median and were mostly too high, most of all in the magnets Fe and FeSn, at 1.7 and 2.6 times the measured."}, "notes": ["BoltzTraP2 interpolated the bands from 594 irreducible k-points. The sums over the Fermi surface are at 300 K, without spin–orbit coupling. The plasma frequency is Drude's, unscreened. All electrons are taken to have one mean free path λ, which isn't calculated. Correlations that make electrons heavier are left out."], "values": {"plasma_frequency_eV": 4.85, "rms_fermi_velocity_1e5_m_per_s": 8.3, "resistivity_times_mean_free_path_1e-16_ohm_m2": 18.8, "lowest_plasma_frequency_eV": 2.38, "highest_plasma_frequency_eV": 5.7, "resistivity_times_mean_free_path_along_best_axis_1e-16_ohm_m2": 14.1, "resistivity_times_mean_free_path_along_worst_axis_1e-16_ohm_m2": 56.4}, "structure": {"cell": {"a": 4.342, "c": 11.256}, "sites": [["Sr", "2g", 0, 0.5, 0.2608], ["Zn", "1a", 0, 0, 0], ["Zn", "2g", 0, 0.5, 0.6279], ["Ga", "1c", 0.5, 0.5, 0.5], ["Ga", "1d", 0, 0, 0.5], ["Ga", "2g", 0, 0.5, 0.8511], ["Sn", "1b", 0.5, 0.5, 0]], "relaxed_in": "r²SCAN", "starting_structure": "a calculated one from the Alexandria database"}, "ground_state": {"method": "r²SCAN", "program": "dft", "energy_above_hull_meV_per_atom": 47, "magnetic_order": "none"}, "notes_on_the_results": {"notes": ["The plasma frequency is 5.70 eV in the ab plane and 2.38 along c, with a root mean square of 4.85. On their own k-mesh, these sums have 0.28 states per eV and atom at the Fermi level.", "The resistivity times λ is 14.1 × 10⁻¹⁶ Ω m² in the ab plane and 56.4 along c, with a harmonic mean of 18.8."]}, "run_times": {"this_property": ["r²SCAN single point with band energies (10 atoms, 200 k-points, bands at 45 k-points): 26 s on 4 vCPUs (AMD EPYC).", "r²SCAN single point with band energies, 6 runs (10 atoms, 200 k-points): from 13 s (bands at 105 k-points) to 36 s (bands at 320 k-points) on 16 vCPUs (AMD EPYC), summing to 2.7 min.", "BoltzTraP2, band interpolation and Boltzmann transport, 4 runs (10 atoms, 5 bands): from 8 s (45 irreducible k-points) to 13 s (252 irreducible k-points) on 4 vCPUs (AMD EPYC), summing to 44 s.", "Together these used 48 vCPU-minutes."]}}